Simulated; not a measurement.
{"formula": "Cr3Ni2Rh3", "space_group": "Immm", "property": "magnetic moments under pressure", "method": {"name": "r²SCAN, from cells of slightly less and more volume with the shape and atoms relaxed, at 0 K", "program": "dft", "known_error": "In our tests of r²SCAN on three strongly magnetic metals, the net moment's fall with pressure was within 12% of the measured one in two of them, but three times too small in YFe₂, and in 29 crystals whose d ln m/d ln V was 1 or more, another meta-GGA found no magnetic order in half, and typically differed by a factor of two in the rest."}, "notes": ["r²SCAN can give V, Cr or Mn moments that are too large, or that the real metal lacks, and may then make it far too soft. In one test, on ten metals in which a third or more of the atoms were of those elements and had at least 1 μB, three bulk moduli were 24 to 43% below the measured ones, and the rest within 18%.", "The remaining notes are on the crystal's structure and ground state.", "r²SCAN puts the magnetic metals Cr, Fe and Co too low in energy beside many of their compounds, so one that has been made can seem unstable, most of all where that element is among its competing phases.", "r²SCAN can give a metal moments that are too large, or that the real one lacks, and can choose the wrong order.", "r²SCAN's large moments on Cr made several metals' volumes over 5% too large in our tests."], "structure": {"cell": {"a": 3.638, "b": 3.739, "c": 14.981}, "sites": [["Cr", "2a", 0, 0, 0], ["Cr", "4j", 0.5, 0, 0.3705], ["Ni", "4i", 0, 0, 0.2514], ["Rh", "2c", 0.5, 0.5, 0], ["Rh", "4j", 0.5, 0, 0.1295]], "relaxed_in": "r²SCAN", "starting_structure": "a calculated one from the Alexandria database"}, "values": {"log_moment_slope_with_log_volume": 1.25, "hydrostatic_bulk_modulus_GPa": 196}, "ground_state": {"method": "r²SCAN", "program": "dft", "energy_above_hull_meV_per_atom": 44, "magnetic_order": "antiferromagnetic"}, "notes_on_the_results": {"notes": ["With 2% less and more volume (steps of 0.02 in ln V), and the shape and atoms relaxed, in the same magnetic order, the pressure changes by +4.11 and −3.72 GPa, which is a bulk modulus of 196 GPa. Each 1% of volume changes a by 0.31%, b by 0.36% and c by 0.33%.", "The integral of the spin density's size, which is 1.26 μB per atom, changes by −2.52% when squeezed and by +2.46% when stretched, so d ln m/d ln V is 1.25."]}, "run_times": {"this_property": ["r²SCAN relaxation in a fixed cell, 6 runs (16 atoms, 462 k-points, spin-polarised): from 25 s to 68 s (both of those: 3 steps) on 16 vCPUs, summing to 4.9 min."]}}